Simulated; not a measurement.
{"formula": "NaNi4P3", "space_group": "P4/mmm", "property": "band gap", "method": {"name": "HSE06, without phonons or spin–orbit coupling", "program": "dft", "known_error": "In our tests HSE06 closed several narrow gaps, of up to 0.3 eV, and an optical one of 0.75 eV. A zero can also be false where the real crystal has a lower symmetry."}, "values": {"band_gap_eV": 0.0}, "structure": {"cell": {"a": 3.784, "c": 7.146}, "sites": [["Na", "1a", 0, 0, 0], ["Ni", "4i", 0, 0.5, 0.3217], ["P", "1b", 0, 0, 0.5], ["P", "2h", 0.5, 0.5, 0.158]], "relaxed_in": "r²SCAN", "starting_structure": "a calculated one from the Alexandria database"}, "ground_state": {"method": "r²SCAN", "program": "dft", "energy_above_hull_meV_per_atom": 2, "band_gap_eV": 0.0, "magnetic_order": "none"}, "run_times": {"this_property": ["HSE06 single point with band energies (8 atoms, 144 k-points, bands at 4 k-points): 10 s on 16 vCPUs (AMD EPYC)."]}}